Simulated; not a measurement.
{"formula": "Sr4IrPd", "space_group": "C2/c", "property": "relaxed structure and formation energy", "method": {"name": "r²SCAN", "program": "our DFT code", "known_error": "On alloys and other crystals with few anions or none in our tests, it missed measured formation enthalpies by 0.05 eV per atom and volumes by 1.5% on average. Its competing phases and elements may have used any of our builds. Put on one zero, their energies agreed within 0.13 meV per atom in nine of ten, but about one magnetic run in fifty ended in another state."}, "notes": ["A learned potential took the relaxation's first steps, and DFT finished it. No distortion of lower symmetry was looked for, except any that an order of spins or orbitals brings, so the crystal may be unstable against one.", "The values with spin–orbit coupling rest on a further run, with no atom moved. All the others leave it out. In our tests on six compounds, our DFT code and VASP differed by 0.01 eV per atom on average in the coupling's effect on the formation energy.", "The hull is built from a list of measured and predicted phases of these elements, in the same method. Most of those were relaxed by a learned potential and then loosely by DFT, which in a few left the potential's cell as it was.", "In our tests the cohesive energies of 22 transition metals missed by 0.4 eV per atom on average, and a compound carries its elements' errors in proportion.", "The states at the Fermi level are averaged over about 0.1 eV.", "A label such as Sr1 counts that element's sites, in the structure's order.", "The formation energy is relative to fcc Sr (ferromagnetic in r²SCAN, unlike the real metal; the moments lower that metal by about 8 meV per Sr atom), fcc Ir and fcc Pd (ferromagnetic in r²SCAN, unlike the real metal; the moments lower that metal by about 10 meV per Pd atom).", "Our list of phases has no other structure of this formula, so none was compared."], "structure": {"cell": {"a": 8.844, "b": 13.462, "c": 6.816, "beta": 104.34}, "sites": [["Sr", "8f", 0.0979, 0.1731, 0.0284], ["Sr", "8f", 0.2012, 0.434, 0.4393], ["Ir", "4e", 0, 0.0007, 0.25], ["Pd", "4e", 0, 0.6302, 0.25]], "relaxed_in": "r²SCAN", "before_relaxation": {"source": "a calculated one from the Alexandria database", "space_group": "C2/c", "cell": {"a": 8.902, "b": 13.566, "c": 6.802, "beta": 104.48}, "sites": [["Sr", "8f", 0.0995, 0.173, 0.031], ["Sr", "8f", 0.2018, 0.433, 0.4337], ["Ir", "4e", 0, 0.0005, 0.25], ["Pd", "4e", 0, 0.6306, 0.25]]}}, "values": {"formation_energy_eV_per_atom": -0.284, "energy_above_hull_meV_per_atom": 81, "cohesive_energy_eV_per_atom": 3.35, "band_gap_eV": 0.0, "states_at_fermi_level_per_eV_per_atom": 0.5, "unenhanced_sommerfeld_coefficient_mJ_per_K2_per_mol_of_atoms": 1.19, "density_g_per_cm3": 5.48, "volume_Å3_per_atom": 32.76, "magnetic_order": "none", "formation_energy_with_spin_orbit_eV_per_atom": -0.265, "band_gap_with_spin_orbit_eV": 0.0, "states_at_fermi_level_with_spin_orbit_per_eV_per_atom": 0.5, "dimensions_of_bonding": 3, "is_polar": false, "nearest_neighbours_Å": {"Sr–Ir": 3.0, "Sr–Pd": 3.2}, "neighbours": {"Sr1": "2 Ir at 3.00 and 3.01 Å, 2 Pd at 3.25 and 3.55 Å and 6 Sr at 3.49 to 3.90 Å", "Sr2": "2 Ir at 3.08 and 3.34 Å, 2 Pd at 3.20 and 3.27 Å and 6 Sr at 3.66 to 3.90 Å", "Ir": "8 Sr at 3.00 to 3.34 Å and 2 Ir at 3.41 Å", "Pd": "8 Sr at 3.20 to 3.55 Å"}, "lowest_mixture_of_other_formulas": [{"formula": "Sr7Pd3", "space_group": "Pnma", "share_of_atoms": 0.556, "formation_energy_eV_per_atom": -0.425, "structure_is_by_analogy": true}, {"formula": "SrIr", "space_group": "P6_3/mmc", "share_of_atoms": 0.289, "formation_energy_eV_per_atom": -0.361, "structure_is_by_analogy": true}, {"formula": "Sr6Ir", "space_group": "Pnma", "share_of_atoms": 0.156, "formation_energy_eV_per_atom": -0.158, "structure_is_from": "Alexandria"}], "energy_above_that_mixture_meV_per_atom": 81}, "notes_on_the_results": {"notes": ["No lower state came from starting with parallel spins. The first, coarse run had moments, which died in the relaxation."]}, "run_times": {"relaxation_and_ground_state": ["The learned potential PET-MAD, first guess at the structure, which DFT may not use (12 atoms): 27 s on 4 vCPUs (AMD EPYC).", "Our DFT code, r²SCAN single point, 2 runs (12 atoms): 16 s (80 k-points, light settings) and 19 s (24 k-points, spin-polarised) on 4 vCPUs.", "Our DFT code, r²SCAN single point, 3 runs (12 atoms): from 8 s (80 k-points, spin-polarised, light settings) to 26 s (252 k-points) on 16 vCPUs, summing to 46 s.", "Our DFT code, r²SCAN relaxation (12 atoms, 120 k-points, spin-polarised, 4 steps): 35 s on 16 vCPUs (AMD EPYC).", "Our DFT code, r²SCAN single point with band energies (12 atoms, 128 k-points, bands at 186 k-points): 14 s on 16 vCPUs (AMD EPYC).", "Our DFT code, r²SCAN single point with density of states (12 atoms, 75 k-points, 600-point k-mesh for the density of states): 13 s on 16 vCPUs (AMD EPYC).", "Our DFT code, r²SCAN+SOC single point with density of states (12 atoms, 75 k-points, 600-point k-mesh for the density of states): 49 s on 16 vCPUs (AMD EPYC).", "Together these used 46 vCPU-minutes."]}}